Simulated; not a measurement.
{"formula": "HfTiMn2", "space_group": "P4/mmm", "property": "magnetocrystalline anisotropy and orbital moments", "method": {"name": "r²SCAN with spin–orbit coupling, in the projected form, by second variation, summed by tetrahedra, without the spins' canting", "program": "dft", "known_error": "On 20 ferromagnetic metals in our tests, given their measured structures and orders, it had the measured easy direction for 16 and the anisotropy constant within a factor of two for 10, but another order can reverse its sign. r²SCAN has no unique form for spins that can tilt. On 60 random magnets with small cells, in the DFT code but with smearing, older PAW data and coarser k-meshes, the spin–orbit part in its multicollinear form, which we trust less, differed from the projected form's by a median of 21%, and had the other sign for 6."}, "notes": ["The anisotropy is for 0 K, and includes the dipolar energy. We haven't tested the orbital moments against measurements.", "The remaining notes are on the crystal's structure and ground state.", "r²SCAN can give a metal moments that are too large, or that the real one lacks, and can choose the wrong order.", "r²SCAN's large moments on Mn made several metals' volumes over 5% too large in our tests."], "caution": "Some of these results are doubtful; see the notes after them.", "structure": {"cell": {"a": 4.493, "c": 3.229}, "sites": [["Hf", "1a", 0, 0, 0], ["Ti", "1c", 0.5, 0.5, 0], ["Mn", "2e", 0, 0.5, 0.5]], "relaxed_in": "r²SCAN", "starting_structure": "a calculated one from the Alexandria database"}, "values": {"anisotropy_constant_MJ_per_m3": 0.37, "anisotropy_energy_meV_per_magnetic_atom": 0.075, "easy_axis": "c", "direction_is_clear_of_the_k_point_error": false, "spin_magnetisation_T": 0.68, "orbital_moments_μB": {"spins along c": {"Hf": -0.038, "Ti": -0.03, "Mn": -0.02}, "spins along [110]": {"Hf": -0.057, "Ti": -0.021, "Mn": -0.022}}}, "ground_state": {"method": "r²SCAN", "program": "dft", "energy_above_hull_meV_per_atom": 111, "magnetic_order": "ferrimagnetic"}, "notes_on_the_results": {"notes": ["Spin–orbit coupling is added to the collinear state by second variation. In r²SCAN the spin moments within atomic spheres are Hf −0.42, Ti −1.17, Mn 3.11 μB. The magnetic atoms are taken to be those of Mn.", "The easy axis comes out as c. Spins at right angles to it, along [110], cost 0.075 meV per magnetic atom more, so K = 0.367 MJ/m³, to within about 0.208 from the k-points and how they are summed. Within the plane, [110] is easier than a by 0.050 meV per magnetic atom. K is too near its error, so which direction is easier isn't settled.", "In meV per magnetic atom, the energy along [110] less that along c is made of −0.006 from spin–orbit coupling in second variation with smearing, +0.084 from removing the smearing and −0.004 from the dipolar fields between the atoms (without a sample's shape). Half the change in each element's spin–orbit energy is Hf −0.073, Ti −0.031, Mn +0.002. That splits what two elements cause together equally between them, and would add up to the first part if second order were exact. Here the shares add up to −0.103, which is far from it, so they are at best a rough guide to which element causes the anisotropy.", "Orbital moments are means over a site's atoms, projected on orthogonalised (Löwdin) atomic orbitals, in second variation, and positive where parallel to the atom's spin.", "The anisotropy field 2|K|/M would be 1.36 T and the hardness 1.00, but no field, magnetic hardness or energy product is given as a value, since K's sign isn't settled.", "The elements' parts add up to far more than the first part, as second order isn't enough, so second variation may be far off a self-consistent result.", "The dipolar part is summed over the spin density of the run without spin–orbit coupling. It leaves out each atom's field on itself, taking an atom to be all the points that lie nearest to it.", "In its projected form, r²SCAN sees the spin density only along the direction that is being tested, so a tilt of the spins away from that direction has no exchange field. Symmetry lets the spins cant when they lie along some of these directions. The projected form leaves out the energy of that canting, which can exceed the whole anisotropy, and reverse its sign.", "By the DFT code's own check, second variation's spin–orbit part may be off even in sign, through terms of higher order in the coupling or too coarse a k-mesh.", "The finest k-mesh has 18,522 points. The directions' energies are summed on it by tetrahedra, which have no smearing but converge more slowly with the k-mesh. The density, the spin and orbital moments and the elements' shares have a Gaussian smearing of 0.1 eV. The PAW data and the cutoff, of 528 eV, are the defaults of the DFT code."]}, "run_times": {"this_property": ["r²SCAN single point (4 atoms, 686 k-points, spin-polarised): 16 s on 4 vCPUs (Intel Xeon).", "NumPy and SciPy, dipolar sum over the spin density: 2 s on 4 vCPUs (Intel Xeon).", "r²SCAN single point with force-theorem magnetic anisotropy, continued from the converged state, 2 runs (4 atoms, 686 k-points, spin-polarised): 2.0 min (5,488-point k-mesh for the non-self-consistent bands) and 4.1 min (18,522-point k-mesh for the non-self-consistent bands) on 4 vCPUs (Intel Xeon).", "Together these used 26 vCPU-minutes."]}}